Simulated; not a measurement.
{"formula": "V2W", "space_group": "P-3m1", "property": "magnetic moments under pressure", "method": {"name": "r²SCAN, from cells of slightly less and more volume with the shape and atoms relaxed, at 0 K", "program": "dft", "known_error": "In our tests of r²SCAN on three strongly magnetic metals, the net moment's fall with pressure was within 12% of the measured one in two of them, but three times too small in YFe₂, and in 29 crystals whose d ln m/d ln V was 1 or more, another meta-GGA found no magnetic order in half, and typically differed by a factor of two in the rest."}, "notes": ["The values leave out spin–orbit coupling."], "caution": "Some of these results are doubtful; see the notes after them.", "structure": {"cell": {"a": 4.269, "c": 2.689}, "sites": [["V", "2d", "1/3", "2/3", 0.3256], ["W", "1a", 0, 0, 0]], "relaxed_in": "r²SCAN", "starting_structure": "a calculated one from the Alexandria database"}, "values": {"log_moment_slope_with_log_volume": null, "hydrostatic_bulk_modulus_GPa": 219}, "ground_state": {"method": "r²SCAN", "program": "dft", "energy_above_hull_meV_per_atom": 0, "magnetic_order": "ferromagnetic", "kind_of_order_is_decided_in_this_method": false}, "notes_on_the_results": {"notes": ["With 2% less and more volume (steps of 0.02 in ln V), and the shape and atoms relaxed, in the same magnetic order, the pressure changes by +4.60 and −4.17 GPa, which is a bulk modulus of 219 GPa. Each 1% of volume changes a by 0.38% and c by 0.23%.", "The moments are lost when squeezed, so no slope is given. From the squeezed cell to the stretched one, the integral of the spin density's size is 0.000, 0.153 and 0.246 μB per atom.", "Its elastic constants didn't settle whether the structure is mechanically stable, and these results are for it with its symmetry kept.", "The remaining notes are on the crystal's structure and ground state.", "Learned potentials relaxed some other structures of this formula and put them higher, and DFT didn't calculate them, so one may still be lower.", "The magnetic order is undecided, since the lowest states are too close to rank with confidence. DFT often gives a metal weak moments that the real one lacks, so this one's may not be real."]}, "run_times": {"this_property": ["r²SCAN relaxation in a fixed cell, 6 runs (3 atoms, 6,075 k-points, spin-polarised): from 12 s (1 step) to 20 s (3 steps) on 16 vCPUs (AMD EPYC), summing to 89 s."]}}